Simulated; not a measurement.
{"formula": "YMg5", "space_group": "P6/mmm", "property": "optical response and colour of a metal", "method": {"name": "r²SCAN", "program": "dft", "known_error": "In our tests on 21 metals, its reflectance near 633 nm missed the measured one by 4 percentage points in the median, but by 19 to 28 in copper, TiN and AuAl₂, and in an earlier test by 38 in VN."}, "notes": ["The spectrum is that of independent particles, without local fields or spin–orbit coupling. The free electrons' damping isn't calculated, but taken as 0.1 eV. The transitions between bands are smeared by 0.1 eV, and their lifetimes, which would smooth peaks and dips, are left out.", "A reflectance is a flat surface's at normal incidence, and the colour is that of its mirror reflection in daylight. They and ε are means over polarisations. The film is free-standing and has that mean ε, and the sunlight is AM1.5G. The sphere is far smaller than the wavelength, and a value for a range is a mean over photon energy.", "The lowest plasmon is taken as the first energy at which ε₁ rises through zero with an ε₂ under 2, or under 5 if that zero is sharp. The strongest peak of energy loss can lie far higher. Over 8 eV ε₁ often grazes zero, so the plasmon can be many eV wide, and another zero could have counted. Its energy hasn't been tested against measurement."], "caution": "The crystal's structure or ground state is in some doubt; see the notes after the results.", "values": {"unscreened_plasma_energy_of_free_electrons_eV": 4.56, "least_unscreened_plasma_energy_over_polarisations_eV": 4.25, "polarisation_of_plasmon_and_onset": "along c", "lowest_plasmon_eV": 10.64, "interband_onset_eV": null, "reflectance_percent": {"450 nm": 70, "550 nm": 70, "633 nm": 68, "650 nm": 67}, "permittivity_at_633_nm": {"ε1": -12, "ε2": 26}, "interband_ε2": {"0.5 eV": 53, "0.75 eV": 55, "1 eV": 29, "1.25 eV": 26, "1.5 eV": 29, "2 eV": 25, "3 eV": 8.1, "5 eV": 1.9}, "plasmonic_quality_−ε1/ε2_at_633_nm": 0.47, "colour_CIELAB": {"L*": 87, "a*": 0, "b*": 0, "C*": 0}, "sunlight_absorbed_by_an_opaque_piece_percent": 31, "daylight_through_a_10_nm_film_percent": 20, "width_of_hyperbolic_range_eV": 0.0, "absorption_of_a_small_sphere_in_water_um2_per_um3": {"400 to 700 nm": 14, "700 to 1350 nm": 4.8}, "mean_interband_ε2_from_800_to_2500_nm": 38}, "structure": {"cell": {"a": 5.952, "c": 4.893}, "sites": [["Y", "1a", 0, 0, 0], ["Mg", "2c", "1/3", "2/3", 0], ["Mg", "3g", 0.5, 0, 0.5]], "relaxed_in": "r²SCAN", "starting_structure": "a guess, made by putting other elements into another crystal's structure, and relaxing or resizing it with learned potentials"}, "ground_state": {"method": "r²SCAN", "program": "dft", "energy_above_hull_meV_per_atom": 67, "magnetic_order": "none"}, "notes_on_the_results": {"notes": ["The free electrons' plasma energy is 4.56 eV (4.2 across c and 5.1 along c). The plasmon is given for light polarised along c, where the crystal conducts best. With the transitions between bands, the lowest plasmon lies at 10.64 eV, where that polarisation's ε₁ rises through zero and ε₂, with the free electrons' part, is 0.11.", "For light polarised along c, the ε₂ of the transitions between bands is already over 1 at 0.3 eV, the lowest energy that is looked at, so no onset is given. A clear window, in which it stays under 1 just above the plasmon, is looked for only where the plasmon lies under 5 eV.", "At 633 nm, depending on the polarisation, it reflects 66% across c and 74% along c, a contrast of 8 points.", "The absorption of a small sphere of it in water has no strong, clear peak between 0.5 and 5 eV, but rises to 209 μm² per μm³ by 5 eV. The sphere's plasmon needs ε₁ near −3.5 and a small ε₂.", "The remaining notes are on the crystal's structure and ground state.", "Another structure of this formula, one from Alexandria in space group Cmmm, lies 44 meV per atom below the crystal."]}, "run_times": {"this_property": ["r²SCAN single point with independent-particle optics (6 atoms, 576 k-points, 80 bands, k·p interpolation between the k-points): 38 s on 4 vCPUs (Intel Xeon)."]}}